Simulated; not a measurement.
{"material": "amorphous Hf₇₄Al₂₆ oxynitride with 34% N", "family": "amorphous high-κ oxides", "design": {"base": "Hf", "second": "Al", "second_percent": 26, "third": null, "third_percent": 0, "fourth": null, "fourth_percent": 0, "nitrogen": 34}, "nominal_atomic_percent": {"Al": 10.01, "Hf": 28.48, "N": 20.91, "O": 40.6}, "method": "One cell of this glass, which learned potentials quenched from the melt and DFT then relaxed. One cell's values scatter about the glass's. Springs kept the hot anions from pairing. So fast a quench leaves more disorder than a real glass has, and the composition may really crystallise or unmix. VASP then calculated the cells in r²SCAN+rVV10 at one k-point, without spin. A cell counts as relaxed if no force is over 0.15 eV/Å. A learned potential proposes how the ions follow a strain or a field, and directions in which it slides are pinned. That can leave one cell's modulus a fifth too high. The moduli are Voigt's averages, an upper bound. Neighbours are counted within 1.32 times the cation's usual distance to its three nearest anions, and their means are over the cations. The mean bond length averages each kind of bond's median. The formation energy is from the elements' crystals and molecules, whose runs had their own cutoff and k-meshes, with no correction. The electrons' responses are plain r²SCAN's. The spectrum is of independent electrons on a finer mesh, with the empty bands raised by HSE06's shift. Tauc's line is fitted where α is 30,000 to 200,000 per cm, and no gap is given where it ends well below the cells' lowest transitions. The index is at 633 nm, from ε∞ in a finite field, with that spectrum's dispersion.", "check_against_measurements": {"summary": "Against measurements on dense films and bulk glasses of oxides and oxynitrides, this method's mean error, and its root-mean-square error in a change, were: density 1% low and 5% (45 cases); Young's modulus 18% low and 21% (29 cases); index 1% high and 3% (34 cases); dielectric constant κ 3% low and 37% (76 cases); Tauc gap 13% low and 23% (31 cases, and 1 with no value). Over amorphous materials of all sorts, they were 1% high and 2% for 50 bond lengths, and 1% high and 13% for 53 coordination numbers. No formation energy or thermal conductivity was compared.", "properties": {"density": {"bar": "met", "least_change_taken_as_resolved": "12%"}, "Young's modulus": {"bar": "missed, with an error in a change of 21% (23% among films), against a bar of 11% and 64% for predicting no change", "least_change_taken_as_resolved": "26%"}, "refractive index": {"bar": "missed, with an error in a change of 4.1% among films, against a bar of 3.5% and 19% for predicting no change", "least_change_taken_as_resolved": "7%"}, "dielectric constant κ": {"bar": "missed, with an error in a change of 37% (45% among films), against a bar of 15% and 90% for predicting no change", "least_change_taken_as_resolved": "57%"}, "Tauc gap": {"bar": "missed, with an error in a change of 23%, against a bar of 9% and 39% for predicting no change", "least_change_taken_as_resolved": "26%"}, "mean bond length": {"bar": "missed, with an error in a change of 2.7% among films, against a bar of 2% and 22% for predicting no change", "least_change_taken_as_resolved": "4%"}, "mean coordination number": {"bar": "missed, with an error in a change of 13% (15% among films), against a bar of 10% and 69% for predicting no change", "least_change_taken_as_resolved": "17%"}}}, "atoms_in_the_cell": {"Al": 10, "Hf": 27, "N": 20, "O": 39}, "density_g_per_cm3": 8.628, "youngs_modulus_gpa": 179.679, "mean_coordination": 5.676, "mean_bond_length_angstrom": 2.076, "formation_energy_ev_per_atom": -2.901, "static_dielectric_constant": 20.903, "refractive_index": 2.261, "tauc_gap_ev": 3.889, "bulk_modulus_gpa": 159.263, "shear_modulus_gpa": 68.477, "electronic_dielectric_constant": 4.874, "hse06_gap_between_levels_at_gamma_ev": 3.648, "failures": [], "structure_from_the_learned_potential": {"cubic_cell_side_angstrom": 10.493, "positions_angstrom": {"Al": [[1.886, 5.764, 0.487], [5.275, 1.014, 8.279], [2.03, 7.754, 5.397], [10.266, 6.032, 6.508], [8.338, 8.611, 1.521], [9.395, 0.726, 2.749], [7.092, 5.914, 0.743], [6.308, 0.24, 2.535], [8.005, 2.158, 8.346], [5.275, 7.852, 1.408]], "Hf": [[6.448, 2.95, 0.439], [4.194, 2.256, 3.927], [7.288, 8.472, 7.184], [1.601, 0.262, 4.405], [2.548, 4.889, 6.465], [0.687, 0.22, 10.45], [1.573, 8.189, 2.326], [7.171, 3.32, 3.423], [4.666, 8.884, 4.777], [4.127, 5.586, 3.319], [3.819, 0.555, 0.642], [5.502, 3.817, 6.278], [10.14, 7.511, 9.66], [9.583, 3.125, 0.011], [9.564, 5.555, 2.198], [1.764, 2.82, 1.918], [10.179, 10.149, 7.185], [2.832, 8.639, 9.479], [2.8, 0.17, 7.208], [7.255, 0.981, 5.708], [3.22, 3.176, 9.148], [9.62, 8.438, 4.357], [4.86, 5.891, 9.338], [0.225, 2.797, 7.452], [7.853, 5.32, 8.363], [7.337, 6.211, 4.621], [10.116, 3.39, 4.368]], "N": [[0.201, 4.307, 6.024], [4.243, 4.859, 7.704], [5.835, 2.023, 2.187], [2.283, 9.48, 0.753], [8.655, 4.76, 3.943], [8.118, 4.046, 1.396], [2.233, 1.846, 0.083], [5.9, 4.88, 4.118], [8.503, 7.348, 2.953], [9.039, 3.652, 8.586], [3.594, 3.724, 5.177], [6.449, 2.268, 7.479], [1.068, 1.108, 6.402], [6.454, 4.768, 9.831], [1.721, 3.807, 8.13], [6.011, 2.337, 4.877], [0.111, 9.841, 3.118], [1.182, 9.674, 8.61], [4.017, 10.214, 9.011], [8.627, 1.831, 4.066]], "O": [[5.214, 9.752, 1.536], [8.771, 6.207, 0.054], [7.802, 1.8, 10.1], [3.348, 4.851, 10.34], [6.237, 7.779, 5.577], [3.335, 8.779, 6.437], [3.553, 0.546, 5.15], [8.997, 8.812, 8.288], [1.022, 2.037, 3.686], [6.245, 10.176, 7.225], [1.612, 6.9, 9.576], [0.69, 4.299, 0.501], [0.59, 4.377, 2.912], [8.536, 9.636, 5.724], [9.633, 6.265, 8.139], [3.005, 1.094, 2.578], [0.395, 6.874, 1.216], [6.074, 10.249, 4.235], [4.937, 7.675, 3.191], [8.882, 1.3, 7.063], [1.389, 6.67, 6.653], [9.702, 9.129, 0.415], [2.734, 6.526, 1.939], [2.674, 8.926, 3.911], [7.169, 5.071, 6.502], [4.364, 7.599, 10.32], [0.716, 7.224, 4.017], [3.276, 6.476, 4.96], [10.203, 1.614, 1.375], [5.485, 5.915, 1.531], [0.721, 9.129, 5.713], [3.42, 3.744, 2.496], [6.954, 7.815, 0.779], [4.98, 1.947, 9.925], [10.297, 1.505, 9.186], [7.971, 10.249, 2.158], [3.815, 1.87, 7.574], [8.944, 7.025, 5.81], [6.543, 7.045, 8.371]]}}, "structure_relaxed_by_dft": {"cubic_cell_side_angstrom": 10.487, "positions_angstrom": {"Al": [[1.896, 5.76, 0.48], [5.276, 1.008, 8.281], [2.02, 7.757, 5.367], [10.246, 6.046, 6.495], [8.322, 8.612, 1.497], [9.399, 0.736, 2.762], [7.101, 5.913, 0.752], [6.302, 0.228, 2.538], [8.001, 2.149, 8.359], [5.27, 7.85, 1.412]], "Hf": [[6.457, 2.944, 0.443], [4.202, 2.242, 3.941], [7.284, 8.464, 7.173], [1.617, 0.262, 4.379], [2.546, 4.915, 6.471], [0.652, 0.211, 10.456], [1.575, 8.196, 2.307], [7.177, 3.31, 3.423], [4.661, 8.861, 4.793], [4.129, 5.585, 3.303], [3.812, 0.543, 0.637], [5.499, 3.804, 6.306], [10.154, 7.521, 9.626], [9.592, 3.135, 0.011], [9.587, 5.558, 2.189], [1.759, 2.814, 1.94], [10.168, 10.128, 7.156], [2.822, 8.623, 9.446], [2.807, 0.186, 7.201], [7.242, 0.977, 5.717], [3.228, 3.177, 9.165], [9.609, 8.444, 4.327], [4.871, 5.905, 9.343], [0.229, 2.805, 7.455], [7.856, 5.324, 8.364], [7.321, 6.212, 4.598], [10.116, 3.402, 4.378]], "N": [[0.197, 4.321, 6.039], [4.24, 4.858, 7.716], [5.832, 2.013, 2.189], [2.271, 9.482, 0.727], [8.66, 4.759, 3.933], [8.118, 4.039, 1.397], [2.245, 1.858, 0.105], [5.902, 4.87, 4.098], [8.49, 7.333, 2.927], [9.027, 3.651, 8.586], [3.586, 3.727, 5.187], [6.453, 2.261, 7.485], [1.065, 1.11, 6.386], [6.452, 4.76, 9.825], [1.729, 3.809, 8.133], [6.009, 2.345, 4.892], [0.132, 9.827, 3.079], [1.147, 9.642, 8.609], [4.014, 10.211, 9.007], [8.615, 1.826, 4.087]], "O": [[5.199, 9.737, 1.55], [8.775, 6.206, 0.044], [7.816, 1.791, 10.106], [3.352, 4.849, 10.339], [6.224, 7.759, 5.583], [3.312, 8.767, 6.444], [3.552, 0.533, 5.168], [8.984, 8.804, 8.279], [0.956, 2.0, 3.662], [6.214, 10.155, 7.208], [1.628, 6.873, 9.548], [0.693, 4.315, 0.522], [0.611, 4.374, 2.926], [8.518, 9.631, 5.706], [9.628, 6.269, 8.128], [2.976, 1.075, 2.609], [0.407, 6.89, 1.19], [6.051, 10.247, 4.24], [4.966, 7.661, 3.196], [8.877, 1.274, 7.095], [1.373, 6.686, 6.628], [9.684, 9.132, 0.396], [2.739, 6.522, 1.934], [2.684, 8.905, 3.904], [7.163, 5.061, 6.499], [4.344, 7.607, 10.334], [0.707, 7.222, 3.995], [3.288, 6.49, 4.951], [10.187, 1.618, 1.377], [5.478, 5.906, 1.515], [0.715, 9.126, 5.678], [3.423, 3.732, 2.514], [6.942, 7.808, 0.766], [4.986, 1.93, 9.924], [10.351, 1.555, 9.198], [7.972, 10.233, 2.185], [3.83, 1.886, 7.568], [8.929, 7.042, 5.795], [6.532, 7.039, 8.366]]}}, "run_times": ["melt and quench on the learned potential PET-MAD-S 1.6 (with VASP's single points, to correct its pressure), 6 runs (96 to 104 atoms): 4,145 to 5,293 s each on 4 vCPUs (Intel Xeon).", "r²SCAN+rVV10 relaxation in VASP, 6 runs (96 to 104 atoms): 239 to 646 s each on 16 vCPUs (AMD EPYC, Intel Xeon).", "r²SCAN response to a field in VASP, 4 runs (96 to 104 atoms): 720 to 953 s each on 16 vCPUs (Intel Xeon).", "r²SCAN+rVV10 force constants in VASP, 4 runs (96 to 104 atoms): 452 to 934 s each on 16 vCPUs (Intel Xeon).", "r²SCAN+rVV10 elastic constants in VASP, 6 runs (96 to 104 atoms): 806 to 1,087 s each on 16 vCPUs (AMD EPYC, Intel Xeon).", "HSE06 levels in VASP, 4 runs (96 to 104 atoms): 183 to 299 s each on 16 vCPUs (AMD EPYC, Intel Xeon).", "r²SCAN optical spectrum in VASP, 4 runs (96 to 104 atoms): 418 to 773 s each on 16 vCPUs (AMD EPYC, Intel Xeon)."]}